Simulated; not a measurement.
{"formula": "MgRuPtGa", "space_group": "Pmmm", "property": "relaxed structure and formation energy", "method": {"name": "r²SCAN", "program": "our DFT code", "known_error": "On alloys and other crystals with few anions or none in our tests, it missed measured formation enthalpies by 0.05 eV per atom and volumes by 1.5% on average. Its competing phases and elements may have used any of our builds. Put on one zero, their energies agreed within 0.13 meV per atom in nine of ten, but about one magnetic run in fifty ended in another state."}, "notes": ["A learned potential took the relaxation's first steps, and DFT finished it. No distortion of lower symmetry was looked for, except any that an order of spins or orbitals brings, so the crystal may be unstable against one.", "The values with spin–orbit coupling rest on a further run, with no atom moved. All the others leave it out. In our tests on six compounds, our DFT code and VASP differed by 0.01 eV per atom on average in the coupling's effect on the formation energy.", "The hull is built from a list of measured and predicted phases of these elements, in the same method. Most of those were relaxed by a learned potential and then loosely by DFT, which in a few left the potential's cell as it was.", "In our tests the cohesive energies of 22 transition metals missed by 0.4 eV per atom on average, and a compound carries its elements' errors in proportion.", "The states at the Fermi level are averaged over about 0.1 eV.", "Our list of phases has no other structure of this formula, so none was compared."], "values": {"formation_energy_eV_per_atom": -0.545, "energy_above_hull_meV_per_atom": 75, "cohesive_energy_eV_per_atom": 4.68, "band_gap_eV": 0.0, "states_at_fermi_level_per_eV_per_atom": 0.31, "unenhanced_sommerfeld_coefficient_mJ_per_K2_per_mol_of_atoms": 0.73, "density_g_per_cm3": 11.25, "volume_Å3_per_atom": 14.39, "magnetic_order": "none", "formation_energy_with_spin_orbit_eV_per_atom": -0.526, "band_gap_with_spin_orbit_eV": 0.0, "states_at_fermi_level_with_spin_orbit_per_eV_per_atom": 0.34, "dimensions_of_bonding": 3, "is_polar": false, "nearest_neighbours_Å": {"Mg–Pt": 2.63, "Ru–Ga": 2.63}, "neighbours": {"Mg": "4 Pt at 2.63 Å, 4 Ru at 2.69 Å and 4 Ga at 2.98 Å", "Ru": "4 Ga at 2.63 Å, 4 Mg at 2.69 Å and 4 Pt at 2.98 Å", "Pt": "4 Mg at 2.63 Å, 4 Ga at 2.69 Å and 4 Ru at 2.98 Å", "Ga": "4 Ru at 2.63 Å, 4 Pt at 2.69 Å and 4 Mg at 2.98 Å"}, "shortest_distances_of_other_pairs_Å": {"Mg–Mg": 3.25, "Ru–Ru": 3.25, "Pt–Pt": 3.25, "Ga–Ga": 3.25}, "lowest_mixture_of_other_formulas": [{"formula": "MgPt", "space_group": "P4/mmm", "share_of_atoms": 0.5, "formation_energy_eV_per_atom": -0.912, "structure_is_by_analogy": true}, {"formula": "RuGa2", "space_group": "Fddd", "share_of_atoms": 0.375, "formation_energy_eV_per_atom": -0.439, "structure_is_from": "the Materials Project"}, {"formula": "Ru", "share_of_atoms": 0.125}], "energy_above_that_mixture_meV_per_atom": 75}, "structure": {"cell": {"a": 3.251, "b": 4.13, "c": 4.287}, "sites": [["Mg", "1a", 0, 0, 0], ["Ru", "1d", 0.5, 0, 0.5], ["Pt", "1f", 0.5, 0.5, 0], ["Ga", "1g", 0, 0.5, 0.5]], "relaxed_in": "r²SCAN", "before_relaxation": {"source": "a calculated one from the Alexandria database", "space_group": "Pmmm", "cell": {"a": 3.281, "b": 4.165, "c": 4.335}, "sites": [["Mg", "1a", 0, 0, 0], ["Ru", "1d", 0.5, 0, 0.5], ["Pt", "1f", 0.5, 0.5, 0], ["Ga", "1g", 0, 0.5, 0.5]]}}, "notes_on_the_results": {"notes": ["The formation energy is relative to hcp Mg, hcp Ru, fcc Pt and α-Ga.", "No lower state came from starting with parallel or opposed spins."]}, "run_times": {"relaxation_and_ground_state": ["The learned potential PET-MAD, first guess at the structure, which DFT may not use (4 atoms): 12 s on 4 vCPUs (AMD EPYC).", "Our DFT code, r²SCAN single point, 10 runs: from 7 s (4 atoms, 588 k-points, light settings) to 23 s (8 atoms, 288 k-points, spin-polarised, light settings) on 4 vCPUs (Intel Xeon), summing to 2.5 min.", "Our DFT code, r²SCAN relaxation (4 atoms, 672 k-points, 6 steps): 16 s on 4 vCPUs (Intel Xeon).", "Our DFT code, r²SCAN relaxation (4 atoms, 3,600 k-points, 4 steps): 23 s on 16 vCPUs (Intel Xeon).", "Our DFT code, r²SCAN single point with band energies (4 atoms, 756 k-points, bands at 570 k-points): 14 s on 4 vCPUs (Intel Xeon).", "Our DFT code, r²SCAN single point with density of states (4 atoms, 2,662 k-points): 34 s on 4 vCPUs (Intel Xeon).", "Our DFT code, r²SCAN+SOC single point with density of states (4 atoms, 2,662 k-points): 28 s on 16 vCPUs (Intel Xeon).", "Together these used 29 vCPU-minutes."]}}